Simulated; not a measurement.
{"formula": "K3Ac2BiS6", "space_group": "C2/m", "property": "orbital make-up of the electronic states", "method": {"name": "r²SCAN+rVV10, with Löwdin's projections of the states", "program": "our DFT code", "known_error": "In our tests on 61 crystals, our DFT code and VASP agreed within 0.05 eV on a centre and 1 point on a share nine times in ten, but another choice of orbitals often changes a share by 10 to 60% of itself, and typically moves a centre by 0.1 eV, or by 0.3 for an early metal's d and 0.7 for a metal's p."}, "notes": ["Our DFT code projects the states on free atoms' orbitals, made orthogonal by Löwdin's method, and our own script averages over energy, so counts and shares are approximate.", "A shell's centre is the mean energy of the middle 80% of its filled states, over all its element's atoms, and its marks are the means around their 10% and 90% points. Its count includes its share of the bonds, so a formally empty shell has one too.", "Energies are from the valence-band top, and states are counted down to −12 eV, or −17 for K 3p, Bi 6s, Bi 6p, Ac 6d and S 3p. A shell may have gaps between its marks, so its centre is a mean and needn't be a level. Weight in a distant band can pull a mark far out, and the centre too.", "The shares of the highest filled and the lowest empty state are means over any states that are degenerate with them. Those within 0.3 eV can differ, since a flatter band nearby can outweigh that state.", "The rest of the states lies in shells that aren't named, such as most elements' outer s, or in no orbital, as between the atoms. Most metals' empty p shells aren't projected on, so their neighbours' counts and shares take in part of that weight.", "The d shell of Ac is wide enough to take in part of the neighbours' states, so its weight in the filled states can be too high.", "The f shell of Ac is empty in the free atom, so its count is mixed in from other states, and its weight in the filled states depends much on the projection.", "These states are calculated without spin–orbit coupling, which would split Bi 6p.", "The remaining notes are on the crystal's structure and ground state.", "Without spin–orbit coupling, the gap in r²SCAN+rVV10 of a compound of Pb, Bi or Po can be far wider than the real one, as it is in PbTe and Bi₂Te₃.", "With spin–orbit coupling a gap in r²SCAN+rVV10 is usually too narrow, so it needn't be nearer the real one than the gap without."], "structure": {"cell": {"a": 7.462, "b": 12.924, "c": 7.721, "beta": 108.79}, "sites": [["K", "2a", 0, 0, 0], ["K", "4g", 0, 0.3349, 0], ["Bi", "2d", 0, 0.5, 0.5], ["Ac", "4h", 0, 0.1668, 0.5], ["S", "4i", 0.2503, 0, 0.716], ["S", "8j", 0.2333, 0.3391, 0.7174]], "relaxed_in": "r²SCAN+rVV10", "starting_structure": "a calculated one from the Alexandria database"}, "values": {"filled_shells": {"K 3p": {"electrons_per_atom": 6.0, "centre_eV": -12.53, "lower_mark_eV": -12.6, "upper_mark_eV": -12.4}, "Bi 6s": {"electrons_per_atom": 2.0, "centre_eV": -9.11, "lower_mark_eV": -11.8, "upper_mark_eV": -2.1}, "Bi 6p": {"electrons_per_atom": 2.1, "centre_eV": null, "lower_mark_eV": null, "upper_mark_eV": -2.1}, "Ac 6d": {"electrons_per_atom": 1.8, "centre_eV": null, "lower_mark_eV": null, "upper_mark_eV": -0.6}, "Ac 5f": {"electrons_per_atom": 0.5, "centre_eV": -2.09, "lower_mark_eV": -10.3, "upper_mark_eV": -0.2}, "S 3p": {"electrons_per_atom": 4.9, "centre_eV": -1.05, "lower_mark_eV": -2.5, "upper_mark_eV": -0.3}}, "shares_within_0.3_eV_of_the_valence_band_top_percent": {"S 3p": 78, "Bi 6s": 9, "Ac 6d": 6, "Ac 5f": 4, "the rest": 2}, "shares_within_0.3_eV_of_the_conduction_band_bottom_percent": {"Ac 6d": 57, "Bi 6p": 13, "S 3p": 8, "Ac 5f": 2, "the rest": 20}, "shares_of_the_highest_filled_state_percent": {"S 3p": 76, "Bi 6s": 12, "Ac 6d": 5, "Ac 5f": 5, "the rest": 2}, "shares_of_the_lowest_empty_state_percent": {"Ac 6d": 70, "S 3p": 8, "the rest": 22}}, "ground_state": {"method": "r²SCAN+rVV10", "program": "our DFT code", "energy_above_hull_meV_per_atom": 3, "magnetic_order": "none"}, "notes_on_the_results": {"notes": ["Part of Bi 6p lies far down, among the s bands, which pull its lower mark down to −9.9 eV, and can pull its centre too, which comes out at −3.20 eV, so neither is given as a value.", "Part of Ac 6d lies far down, among the s bands, which pull its lower mark down to −11.3 eV, and can pull its centre too, which comes out at −3.15 eV, so neither is given as a value.", "The highest energy at which K 3p holds most of the states is −12.41 eV, and the next band begins 0.30 eV above that."]}, "run_times": {"this_property": ["Our DFT code, r²SCAN+rVV10 single point with density of states (12 atoms, 4×4×4 k-mesh, 648-point k-mesh for the density of states): 41 s on 16 vCPUs (AMD EPYC)."]}}